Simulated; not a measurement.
{"formula": "BiVO4", "space_group": "I4_1/amd", "property": "point defect", "of": {"defect": "Bi on V's site"}, "method": {"name": "HSE06 supercell at one k-point, with the atoms held where r²SCAN left them after a search in PBEsol, and corrected for its size", "program": "VASP 6.6.1, with our DFT code for the band gap and the permittivities, and pydefect 0.10.1 for the correction", "known_error": "This sort of defect wasn't checked systematically, but donors' levels deeper than 0.1 eV were 0.3 eV from measured ones on average, and anion vacancies' 0.5 eV."}, "notes": ["Charges from +4 to −2 were calculated, in a supercell of 48 atoms whose images lie 9.7 Å apart. There, at one mean-value k-point, away from Γ, VASP relaxed 25 defect structures with PBEsol, and then, with r²SCAN, the best at each charge that the defect held. A relaxation stops, often at its first step in the second functional, once it is predicted to gain under 4 meV more in the first or 8 meV in the second, and that gain is counted. One that runs out of steps may have up to 50 meV left. The size correction (after Kumagai and Oba) uses a static permittivity of 49 to 52 by axis.", "An electron that might trap itself beside it wasn't sought. This Bi has no valence electron left to give once the defect's charge is 0, so at +2 the further holes are on the host's atoms. Only the nearest neighbours are listed, so longer bonds may be left out.", "The remaining notes are on the crystal's structure and ground state.", "With spin–orbit coupling a gap in r²SCAN is usually too narrow, so it needn't be nearer the real one than the gap without."], "caution": "Some of these results are doubtful; see the notes after them.", "values": {"host_band_gap_eV": 3.74, "stable_charges": [3, 2, 1, 0, -2], "further_charges_may_be_stable": true, "transition_levels": [{"charges": "+3/+2", "above_valence_band_eV": 0.49, "below_conduction_band_eV": 3.25}, {"charges": "+2/+1", "above_valence_band_eV": 0.7, "below_conduction_band_eV": 3.04}, {"charges": "+1/0", "above_valence_band_eV": 0.87, "below_conduction_band_eV": 2.87}, {"charges": "0/-2", "above_valence_band_eV": 1.92, "below_conduction_band_eV": 1.82}]}, "structure": {"origin_choice": 2, "cell": {"a": 7.303, "c": 6.441}, "sites": [["Bi", "4a", 0, 0.75, 0.125], ["V", "4b", 0, 0.25, 0.375], ["O", "16h", 0, 0.0689, 0.2059]], "relaxed_in": "r²SCAN", "starting_structure": "a measured one from the Crystallography Open Database"}, "ground_state": {"method": "r²SCAN", "program": "our DFT code", "energy_above_hull_meV_per_atom": 0, "magnetic_order": "none"}, "notes_on_the_results": {"notes": ["VASP then ran HSE06 on six of the defect's structures and on the perfect cell, with the atoms held. Those are the states that were stable in r²SCAN or might become so, and the hybrid hasn't tested any other charge. The valence-band top is the perfect cell's highest level, moved by r²SCAN's step from its k-point to the true top, and the gap of 3.7 eV is HSE06's by our DFT code. These values leave out spin–orbit coupling, which narrows the ground state's gap by 0.20 eV.", "As the Fermi level rises through the gap, the defect's charge goes from +3 to +2, then +1, then 0, then −2. (+3/+2) lies 0.49 eV above the valence-band top and 3.25 eV below the conduction-band bottom. (+2/+1) lies 0.70 eV above the valence-band top and 3.04 eV below the conduction-band bottom. (+1/0) lies 0.87 eV above the valence-band top and 2.87 eV below the conduction-band bottom. (0/−2) lies 1.92 eV above the valence-band top and 1.82 eV below the conduction-band bottom. It takes more than one electron at once, but there the charge −1 lies 0.08 eV higher, so near that a negative U isn't shown.", "Counting from the valence-band top, the study from r²SCAN's energies, in the same gap, has (+3/+1) at 0.50 eV; (+1/0) at 0.61 eV; (0/−2) at 1.84 eV.", "At a charge of 0, it has 4 O at 2.00 Å, where V had 4 O at 1.71 Å. At a charge of +1, with one unpaired electron and 92% of the atoms' spin on two O, it has 4 O at 2.06 to 2.37 Å, where V had 4 O at 1.71 Å, and lies 0.7 Å off the site, and one O atom has moved 2.8 Å off its site, and two O have formed a bond of 1.39 Å. At a charge of −2, it has 4 O at 2.11 to 2.29 Å, where V had 4 O at 1.71 Å, and lies 0.5 Å off the site, and one O atom has moved 0.9 Å away from the defect's site. At a charge of +2, it has 3 O at 2.05 to 2.25 Å, where V had 4 O at 1.71 Å (of which 1 O is now 2.90 Å away), and lies 0.9 Å off the site, and one O atom has moved 3.0 Å off its site, and two O have formed a bond of 1.44 Å. At a charge of +3, with one unpaired electron and 65% of the atoms' spin on two O, it has 3 O at 2.03 to 2.46 Å, where V had 4 O at 1.71 Å (of which 1 O is now 3.00 Å away), and lies 1.0 Å off the site, and one O atom has moved 3.0 Å off its site, and two O have formed a bond of 1.33 Å.", "At a charge of +2, HSE06 leaves a force of 1.8 eV/Å, net of any in the perfect cell, on an atom, so that state might gain up to some tenths of an eV by relaxing.", "The charges +2 and +1 are stable by 0.10 eV at most, which is within this method's error, so they may not all be stable. In such a compound of Bi and V, HSE06's gap may be too wide as well as too narrow, and the levels' depths err with it.", "Another form of this crystal is 1 meV per atom lower, so this one may be unstable to a distortion that this supercell can't hold.", "The remaining notes are on the crystal's structure and ground state.", "Without spin–orbit coupling, a wide gap in r²SCAN of an oxide of Bi is typically within about 10% of the measured edge of absorption."]}, "run_times": {"this_property": ["Our DFT code, r²SCAN single point (12 atoms, 4×4×4 k-mesh): 8 s on 4 vCPUs (AMD EPYC).", "Our DFT code, HSE06 single point with band energies (12 atoms, 4×4×4 k-mesh, bands at 3 k-points): 38 s on 16 vCPUs (AMD EPYC).", "Our DFT code, r²SCAN single point with band energies (12 atoms, 5×5×5 k-mesh, bands at 4 k-points): 7 s on 4 vCPUs (AMD EPYC).", "Our DFT code, r²SCAN DFPT Γ-point phonons, permittivity and Born charges with their ground state (12 atoms, 5×5×5 k-mesh, further k-points of its own for the field's response): 34 s on 16 vCPUs (AMD EPYC).", "pydefect, finite-size charge corrections, 35 runs: 2 to 5 s each on 4 vCPUs, summing to 85 s.", "Its runs, timed or not, include those on the perfect crystal, and the semilocal search for the defect's structures."]}}